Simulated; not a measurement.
{"formula": "Ba3LaRuIrO9", "space_group": "P6_3mc", "property": "band gap and magnetic moments under pressure", "method": {"name": "r²SCAN, from cells of slightly less and more volume with the shape and atoms relaxed, at 0 K", "program": "dft", "known_error": "In our tests of r²SCAN on nine mostly stiff crystals without moments, the gap's dE/d ln V was on average 1.0 eV from the measured one and its dE/dP 7 meV per GPa, though a soft crystal's error per GPa can be many times that, and those tests say nothing of a magnet's slopes."}, "notes": ["The slopes leave out spin–orbit coupling, which can change them.", "The remaining notes are on the crystal's structure and ground state.", "The magnetic orders were compared without spin–orbit coupling, which is strong on Ru, and can change which is lowest.", "r²SCAN can choose the wrong magnetic order, or give one to a crystal that really has none."], "caution": "Some of these results are doubtful; see the notes after them.", "values": {"gap_slope_with_pressure_meV_per_GPa": -4.3, "gap_slope_with_log_volume_eV": 0.49, "least_direct_gap_slope_with_log_volume_eV": 0.6, "log_moment_slope_with_log_volume": 1.69, "hydrostatic_bulk_modulus_GPa": 116}, "structure": {"cell": {"a": 5.953, "c": 15.048}, "sites": [["Ba", "2a", 0, 0, 0], ["Ba", "2b", "1/3", "2/3", 0.1397], ["Ba", "2b", "1/3", "2/3", 0.8528], ["La", "2a", 0, 0, 0.2476], ["Ru", "2b", "1/3", "2/3", 0.4169], ["Ir", "2b", "1/3", "2/3", 0.5815], ["O", "6c", 0.1795, 0.8205, 0.3466], ["O", "6c", 0.1788, 0.8212, 0.6566], ["O", "6c", 0.4915, 0.5085, 0.4974]], "relaxed_in": "r²SCAN", "starting_structure": "a calculated one from the Materials Project"}, "ground_state": {"method": "r²SCAN", "program": "dft", "energy_above_hull_meV_per_atom": 3, "band_gap_eV": 0.26, "band_gap_with_spin_orbit_eV": 0.33, "magnetic_order": "antiferromagnetic"}, "notes_on_the_results": {"notes": ["With 1% less and more volume (steps of 0.01 in ln V), and the shape and atoms relaxed, in the same magnetic order, the pressure changes by +1.19 and −1.13 GPa, which is a bulk modulus of 116 GPa. Each 1% of volume changes a by 0.31% and c by 0.37%.", "The r²SCAN gap changes by −5 meV when squeezed and by +5 meV when stretched, so dE/d ln V is 0.49 eV and dE/dP is −4.3 meV per GPa.", "The least direct gap changes by −6 meV when squeezed and by +6 meV when stretched, so its dE/d ln V is 0.60 eV and its dE/dP is −5.2 meV per GPa.", "The integral of the spin density's size, which is 0.17 μB per atom, changes by −1.59% when squeezed and by +1.78% when stretched, so d ln m/d ln V is 1.69.", "Its elastic constants didn't settle whether the structure is mechanically stable, and these results are for it with its symmetry kept.", "A slope of under 1 eV in the volume is within the method's error, so even its sign is unsure.", "The remaining notes are on the crystal's structure and ground state.", "The ground state's band edges weren't searched for again with spin–orbit coupling, so its gap with that may be too wide.", "Without a U, the gap in r²SCAN of a compound with moments on an open d shell can be several times too narrow."]}, "run_times": {"this_property": ["r²SCAN relaxation in a fixed cell, 6 runs (60 atoms, 40 k-points, spin-polarised): from 67 s (1 step) to 3.2 min (6 steps) on 16 vCPUs (AMD EPYC), summing to 15 min.", "r²SCAN single point with band energies, 3 runs (60 atoms, 40 k-points, spin-polarised): from 3.1 min to 3.4 min (both of those: bands at 52 k-points) on 16 vCPUs (AMD EPYC), summing to 9.6 min.", "Together these used 6.5 vCPU-hours."]}}